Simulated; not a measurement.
{"formula": "Sc5Ni2Pd", "space_group": "I4/mcm", "property": "Bader charges", "method": {"name": "r²SCAN, with Bader's analysis of an all-electron density by linearised augmented plane waves (LAPW), on the structure that was relaxed by PAW", "program": "The DFT code, after a first analysis in the DFT code", "known_error": "LAPW is used since a first analysis by PAW showed a very flat density between the atoms. There a small change of the density can create, remove or multiply the electrons outside the atoms, and the DFT code warns that even a small error or strain can change an atom's charge by over 1 e. We give no figure for LAPW's own error, and these values are for one functional, one volume and one k-mesh, and for its default basis. A larger basis can still change or remove a faint maximum."}, "notes": ["A Bader charge is not an oxidation state: in a salt it's usually smaller, and in an alloy it also counts how the atoms share the space.", "Our own script averages the atoms' charges, and gives any maximum of the density on a bond between two like atoms of a non-metal or metalloid to those atoms.", "Electrons between the atoms, as in an electride, count as an atom's unless the density has a maximum there."], "structure": {"cell": {"a": 6.964, "c": 12.36}, "sites": [["Sc", "4c", 0, 0, 0], ["Sc", "16l", 0.1628, 0.6628, 0.1415], ["Ni", "8h", 0.3718, 0.8718, 0], ["Pd", "4a", 0, 0, 0.25]], "relaxed_in": "r²SCAN", "starting_structure": "a calculated one from the Alexandria database"}, "values": {"mean_charges_e": {"Sc": 1.36, "Ni": -2.05, "Pd": -2.59}, "mean_basin_volumes_Å3": {"Sc": 13.1, "Ni": 24.4, "Pd": 34.6}, "electrons_outside_the_atoms_per_formula_unit": 0.1}, "ground_state": {"method": "r²SCAN", "program": "dft", "energy_above_hull_meV_per_atom": 24, "magnetic_order": "none"}, "notes_on_the_results": {"notes": ["The density has maxima away from the nuclei, whose 0.10 electrons per formula unit belong to no atom.", "Those maxima are faint: on the way to a nearby nucleus the density falls by at most 0.43%. The charges of a formula unit's atoms add up to the electrons outside the atoms, and so depend on them too.", "No other run in this record confirms LAPW's figures."]}, "run_times": {"this_property": ["r²SCAN single point with Bader charges (16 atoms, 288 k-points): 68 s on 4 vCPUs (Intel Xeon).", "r²SCAN all-electron LAPW single point with Bader charges (16 atoms, 288 k-points): 7.6 min on 4 vCPUs (Intel Xeon).", "Together these used 35 vCPU-minutes."]}}